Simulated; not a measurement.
{"series": "Bi adatoms on free-standing monolayers", "what_changes": "the monolayer", "about": "These values are gathered from the members' own records, and the series may have further members that aren't given here. A pair of members is compared in the methods that have both. The methods disagree on it if two put it in opposite orders, each by more than any stated margin, and it's otherwise too close to tell if one is within that margin. Signs are counted likewise. A percentage is null where the mean size is within the margin. Agreement between methods doesn't show that they're right.", "quantities": [{"quantity": "barrier for hopping, in the easiest direction, in eV", "methods_and_checks": ["Plane-wave PAW in the DFT code. Sites and paths were searched on a learned potential that was corrected to each member's first method, and were converged in every semilocal one, while any hybrid's values are single points. A barrier for hopping is the highest saddle on the lowest route that was found from the adatom's lowest site to a copy of it, less that site's energy. On flat faces, mostly of metals, r²SCAN+rVV10's barriers have a median error of 26% against 87 measurements, which misses our mark of 20%. Only 9 of them weren't on metals."], "members": [{"member": "graphene", "note": "Its own record lists a doubt.", "rev-vdW-DF2": 0.002}, {"member": "monolayer 1T-HfSe₂", "note": "Its own record lists a doubt.", "r²SCAN+rVV10": 0.03, "rev-vdW-DF2": 0.146, "PBEsol": 0.396}, {"member": "monolayer 1T-PtSe₂", "note": "Its own record lists a doubt.", "r²SCAN+rVV10": 0.19, "rev-vdW-DF2": 0.12, "PBEsol": 0.14, "HSE06": 0.155}, {"member": "monolayer 1T-PtS₂", "rev-vdW-DF2": 0.549, "PBEsol": 0.584}, {"member": "monolayer 1T-SnS₂", "note": "Its own record lists a doubt.", "rev-vdW-DF2": 0.438, "PBEsol": 0.523}, {"member": "monolayer 1T-ZrS₂", "note": "Its own record lists a doubt.", "r²SCAN+rVV10": 0.159, "rev-vdW-DF2": 0.243, "PBEsol": 0.413, "HSE06": 0.267}, {"member": "monolayer MoSe₂", "note": "Its own record lists a doubt.", "r²SCAN+rVV10": 0.024, "rev-vdW-DF2": 0.041, "PBEsol": 0.062, "HSE06": 0.007}, {"member": "monolayer MoS₂", "note": "Its own record lists a doubt.", "r²SCAN+rVV10": 0.024, "rev-vdW-DF2": 0.04, "PBEsol": 0.059, "HSE06": 0.005}, {"member": "monolayer MoTe₂", "note": "Its own record lists a doubt.", "r²SCAN+rVV10": 0.043, "rev-vdW-DF2": 0.068, "PBEsol": 0.102, "HSE06": 0.027}, {"member": "monolayer WSe₂", "note": "Its own record lists a doubt.", "r²SCAN+rVV10": 0.016, "rev-vdW-DF2": 0.023, "PBEsol": 0.039, "HSE06": 0.005}, {"member": "monolayer WS₂", "note": "Its own record lists a doubt.", "r²SCAN+rVV10": 0.015, "rev-vdW-DF2": 0.025, "PBEsol": 0.036}], "agreement": {"margin": 0.02, "all methods": {"on_each_member's_sign": {"agree": 6, "disagree": 0, "too_close_to_tell": 4}, "on_each_pair's_order": {"agree": 29, "disagree": 2, "too_close_to_tell": 14}}, "PBEsol against rev-vdW-DF2": {"on_each_member's_sign": {"agree": 10, "disagree": 0}, "on_each_pair's_order": {"agree": 38, "disagree": 0, "too_close_to_tell": 7}, "mean_difference": 0.0661, "mean_absolute_difference_as_percent_of_the_mean_size": 39.0, "mean_absolute_difference_in_changes_between_members_as_percent_of_their_mean_size": 40.2}, "r²SCAN+rVV10 against rev-vdW-DF2": {"on_each_member's_sign": {"agree": 6, "disagree": 0, "too_close_to_tell": 2}, "on_each_pair's_order": {"agree": 13, "disagree": 2, "too_close_to_tell": 13}, "mean_difference": -0.0256, "mean_absolute_difference_as_percent_of_the_mean_size": 48.9, "mean_absolute_difference_in_changes_between_members_as_percent_of_their_mean_size": 71.8}, "HSE06 against rev-vdW-DF2": {"on_each_member's_sign": {"agree": 3, "disagree": 0, "too_close_to_tell": 3}, "on_each_pair's_order": {"agree": 11, "disagree": 0, "too_close_to_tell": 4}, "mean_difference": -0.0115, "mean_absolute_difference_as_percent_of_the_mean_size": 35.0, "mean_absolute_difference_in_changes_between_members_as_percent_of_their_mean_size": 41.9}}}, {"quantity": "adsorption energy, in eV", "methods_and_checks": ["Plane-wave PAW in the DFT code. Sites and paths were searched on a learned potential that was corrected to each member's first method, and were converged in every semilocal one, while any hybrid's values are single points. An adsorption energy is from the clean slab and the free atom, and is negative where the atom binds. Against 26 measured adsorption energies of metal atoms, nearly all on metals, r²SCAN+rVV10's median error is 26% (0.53 eV; always guessing the measured median gives 15%), and it binds too strongly in 21. That misses our mark of 10%."], "members": [{"member": "graphene", "note": "Its own record lists a doubt.", "r²SCAN+rVV10": -0.181, "rev-vdW-DF2": -0.186, "PBEsol": -0.041}, {"member": "monolayer 1T-HfSe₂", "note": "Its own record lists a doubt.", "r²SCAN+rVV10": -0.303, "rev-vdW-DF2": -0.732, "PBEsol": -1.03, "HSE06+D3(BJ)": -0.48}, {"member": "monolayer 1T-PtSe₂", "note": "Its own record lists a doubt.", "r²SCAN+rVV10": -0.622, "rev-vdW-DF2": -0.85, "PBEsol": -0.874, "HSE06+D3(BJ)": -0.847}, {"member": "monolayer 1T-PtS₂", "r²SCAN+rVV10": -0.692, "rev-vdW-DF2": -1.056, "PBEsol": -1.131, "HSE06+D3(BJ)": -1.073}, {"member": "monolayer 1T-SnS₂", "note": "Its own record lists a doubt.", "r²SCAN+rVV10": -0.855, "rev-vdW-DF2": -1.69, "PBEsol": -1.676, "HSE06+D3(BJ)": -1.098}, {"member": "monolayer 1T-ZrS₂", "note": "Its own record lists a doubt.", "r²SCAN+rVV10": -0.631, "rev-vdW-DF2": -1.068, "PBEsol": -1.288, "HSE06+D3(BJ)": -0.961}, {"member": "monolayer MoSe₂", "note": "Its own record lists a doubt.", "r²SCAN+rVV10": -0.331, "rev-vdW-DF2": -0.408, "PBEsol": -0.353, "HSE06+D3(BJ)": -0.59}, {"member": "monolayer MoS₂", "note": "Its own record lists a doubt.", "r²SCAN+rVV10": -0.324, "rev-vdW-DF2": -0.416, "PBEsol": -0.335, "HSE06+D3(BJ)": -0.56}, {"member": "monolayer MoTe₂", "note": "Its own record lists a doubt.", "r²SCAN+rVV10": -0.373, "rev-vdW-DF2": -0.463, "PBEsol": -0.46, "HSE06+D3(BJ)": -0.67}, {"member": "monolayer WSe₂", "note": "Its own record lists a doubt.", "r²SCAN+rVV10": -0.29, "rev-vdW-DF2": -0.339, "PBEsol": -0.26, "HSE06+D3(BJ)": -0.554}, {"member": "monolayer WS₂", "note": "Its own record lists a doubt.", "r²SCAN+rVV10": -0.276, "rev-vdW-DF2": -0.334, "PBEsol": -0.229, "HSE06+D3(BJ)": -0.523}, {"member": "monolayer h-BN", "note": "Its own record lists a doubt.", "r²SCAN+rVV10": -0.18, "rev-vdW-DF2": -0.183, "PBEsol": -0.048, "HSE06+D3(BJ)": -0.269}], "agreement": {"margin": 0.02, "all methods": {"on_each_member's_sign": {"agree": 12, "disagree": 0}, "on_each_pair's_order": {"agree": 54, "disagree": 7, "too_close_to_tell": 5}}, "rev-vdW-DF2 against r²SCAN+rVV10": {"on_each_member's_sign": {"agree": 12, "disagree": 0}, "on_each_pair's_order": {"agree": 57, "disagree": 3, "too_close_to_tell": 6}, "mean_difference": -0.222, "mean_absolute_difference_as_percent_of_the_mean_size": 52.7, "mean_absolute_difference_in_changes_between_members_as_percent_of_their_mean_size": 107.9}, "PBEsol against r²SCAN+rVV10": {"on_each_member's_sign": {"agree": 12, "disagree": 0}, "on_each_pair's_order": {"agree": 56, "disagree": 5, "too_close_to_tell": 5}, "mean_difference": -0.222, "mean_absolute_difference_as_percent_of_the_mean_size": 66.5, "mean_absolute_difference_in_changes_between_members_as_percent_of_their_mean_size": 160.9}, "HSE06+D3(BJ) against r²SCAN+rVV10": {"on_each_member's_sign": {"agree": 11, "disagree": 0}, "on_each_pair's_order": {"agree": 49, "disagree": 1, "too_close_to_tell": 5}, "mean_difference": -0.25, "mean_absolute_difference_as_percent_of_the_mean_size": 56.3, "mean_absolute_difference_in_changes_between_members_as_percent_of_their_mean_size": 35.0}}}]}